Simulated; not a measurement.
{"formula": "LaSb2", "space_group": "Cmce", "property": "orbital make-up of the electronic states", "method": {"name": "r²SCAN+rVV10, with Löwdin's projections of the states", "program": "our DFT code", "known_error": "In our tests on 61 crystals, our DFT code and VASP agreed within 0.05 eV on a centre and 1 point on a share nine times in ten, but another choice of orbitals often changes a share by 10 to 60% of itself, and typically moves a centre by 0.1 eV, or by 0.3 for an early metal's d and 0.7 for a metal's p."}, "notes": ["Our DFT code projects the states on free atoms' orbitals, made orthogonal by Löwdin's method, and our own script averages over energy, so counts and shares are approximate.", "A shell's centre is the mean energy of the middle 80% of its filled states, over all its element's atoms, and its marks are the means around their 10% and 90% points. Its count includes its share of the bonds, so a formally empty shell has one too.", "Energies are from the Fermi level, and states are counted down to −12 eV, or −17 for La 5d, Sb 5s and Sb 5p. A shell may have gaps between its marks, so its centre is a mean and needn't be a level. Weight in a distant band can pull a mark far out, and the centre too.", "Densities of states are of both spins, and are converged to about 5%, except beside narrow peaks and in dips. Those at the Fermi level are averaged over about 0.1 eV, so beside a steep edge they take in its tail.", "The rest of the states lies in shells that aren't named, such as most elements' outer s, or in no orbital, as between the atoms. Most metals' empty p shells aren't projected on, so their neighbours' counts and shares take in part of that weight.", "The d shell of La is wide enough to take in part of the neighbours' states, so its weight in the filled states and at the Fermi level can be too high.", "The f shell of La is empty in the free atom, so its count is mixed in from other states, and its weight in the filled states and at the Fermi level depends much on the projection.", "These states are calculated without spin–orbit coupling, which would split Sb 5p."], "values": {"filled_shells": {"La 5d": {"electrons_per_atom": 2.2, "centre_eV": -2.24, "lower_mark_eV": null, "upper_mark_eV": -0.5}, "La 4f": {"electrons_per_atom": 0.2, "centre_eV": -1.19, "lower_mark_eV": -4.5, "upper_mark_eV": -0.3}, "Sb 5s": {"electrons_per_atom": 1.6, "centre_eV": -8.83, "lower_mark_eV": -10.5, "upper_mark_eV": -5.8}, "Sb 5p": {"electrons_per_atom": 3.4, "centre_eV": -2.17, "lower_mark_eV": -5.7, "upper_mark_eV": -0.6}}, "states_at_the_fermi_level_per_eV_per_atom": 0.27, "mean_states_per_eV_per_atom_in_ranges_from_the_fermi_level": {"−1.5 to 0 eV": 0.76, "−0.3 to 0 eV": 0.37, "0 to 0.3 eV": 0.23, "0 to 1.5 eV": 0.32}, "shares_at_the_fermi_level_percent": {"Sb 5p": 68, "La 5d": 17, "La 4f": 7, "Sb 5s": 5, "the rest": 3}, "states_at_the_fermi_level_per_eV_per_atom_of_its_element": {"La 5d": 0.14, "La 4f": 0.056, "Sb 5s": 0.019, "Sb 5p": 0.28}}, "structure": {"cell": {"a": 6.329, "b": 6.208, "c": 18.738}, "sites": [["La", "8f", 0, 0.1348, 0.1099], ["Sb", "8e", 0.25, 0.3699, 0.25], ["Sb", "8f", 0, 0.1297, 0.4383]], "relaxed_in": "r²SCAN+rVV10", "starting_structure": "a calculated one from the Materials Project"}, "ground_state": {"method": "r²SCAN+rVV10", "program": "our DFT code", "energy_above_hull_meV_per_atom": 0, "magnetic_order": "none"}, "notes_on_the_results": {"notes": ["Part of La 5d lies far down, among the s bands, which pull its lower mark down to −8.1 eV, so that isn't given as a value.", "Within 1.5 eV of the Fermi level the density of states, per eV and atom and averaged over about 0.1 eV, is highest (1.16) at −0.75 eV. Within 1.5 eV of the Fermi level it is lowest (0.18) at +0.60 eV."]}, "run_times": {"this_property": ["Our DFT code, r²SCAN+rVV10 single point with density of states (12 atoms, 192 k-points, 900-point k-mesh for the density of states): 97 s on 16 vCPUs (AMD EPYC)."]}}